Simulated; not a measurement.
{"formula": "SiAsSe3", "space_group": "R-3", "property": "surface energy and band edges", "of": {"face": "(0 1 -1 8)", "termination": "Se, with Se at 0.77 Å, As (out of SiAs) at 1.19 Å, Si (out of SiAs) at 1.51 Å, Se at 1.63 Å, Se at 2.43 Å and Se at 3.21 Å beneath it as cut"}, "method": {"name": "r²SCAN+rVV10 on a slab, with HSE06 for the band edges that are marked so", "program": "dft", "known_error": "In our tests on ten faces, ionisation energies were on average 0.4 eV off in HSE06 and 0.8 in r²SCAN, and up to 1.1 and 1.7 too low (MgO), and seven faces' affinities 0.3 and 0.4 eV off on average, and up to 0.9 and 1.2; the surface energy is untested."}, "notes": ["The band edges are the crystal's own, and leave out the face's states in the gap.", "Layers, chains or molecules can stay where the learned potential left them, with forces under the limit, so the outer atoms' moves are unsure.", "The cut isn't flat, but goes round some atoms.", "The cut breaks 1.9 As–Se (2.47 Å) bonds per nm², for the two new faces together.", "The slab is bare and stoichiometric. A learned potential (PET-OMat) chose its cut and starting positions, from which r²SCAN+rVV10 relaxed it, with its middle held. A reconstruction may have been missed.", "The remaining notes are on the crystal's structure and ground state.", "The gap in r²SCAN+rVV10 is typically 20 to 30% too narrow, by our tests."], "caution": "The crystal's structure or ground state is in some doubt; see the notes after the results.", "structure": {"cell": {"a": 6.425, "c": 21.658}, "sites": [["As", "6c", 0, 0, 0.1943], ["Si", "6c", 0, 0, 0.447], ["Se", "18f", -0.0115, 0.3287, 0.5893]], "relaxed_in": "r²SCAN+rVV10", "starting_structure": "a guess, made by putting other elements into a known structure and scaling its cell", "slab": {"atoms": 80, "thickness_A": 19.5, "surface_cell": {"a": 6.43, "b": 16.5, "gamma": 90.0}}}, "values": {"surface_energy_J_per_m2": 0.28, "ionisation_energy_eV": 5.38, "electron_affinity_eV": 4.01, "ionisation_energy_hse06_eV": 5.56, "electron_affinity_hse06_eV": 3.79, "gap_at_face_eV": 1.26, "empty_surface_states_below_conduction_bottom_eV": 0.11, "tensile_surface_stress_averaged_over_directions_N_per_m": 0.1, "outer_atoms_move_out_from_slab_middle_A": {"Se": -0.35}}, "ground_state": {"method": "r²SCAN+rVV10", "program": "dft", "energy_above_hull_meV_per_atom": 66, "magnetic_order": "none"}, "notes_on_the_results": {"notes": ["Relaxing forms new As–Se bonds of 2.56 Å in place of severed ones.", "The remaining notes are on the crystal's structure and ground state.", "The crystal's relaxation moved far from the starting structure."]}, "run_times": {"this_property": ["The learned potential PET-OMat, first guess at the structure, which DFT may not use (10 atoms): 9 s on 4 vCPUs (AMD EPYC).", "The learned potential PET-OMat, screening and relaxations of candidate slabs, 3 runs (at most 128 atoms): from 71 s (1 face) to 2.8 min (14 faces) on 16 vCPUs, summing to 5.5 min.", "r²SCAN+rVV10 relaxation in a fixed cell, 6 runs (cell with vacuum): from 10 s (20 atoms, 9 k-points, 6 steps) to 1.7 min (60 atoms, 6 k-points, 9 steps) on 16 vCPUs (AMD EPYC), summing to 5.0 min.", "r²SCAN+rVV10 single point, 5 runs: from 8 s (10 atoms, 4×4×4 k-mesh) to 21 s (10 atoms, 72 k-points) on 4 vCPUs (AMD EPYC), summing to 76 s.", "r²SCAN+rVV10 single point, 7 runs (cell with vacuum): from 9 s (30 atoms, 16 k-points) to 71 s (80 atoms, 8 k-points) on 16 vCPUs (AMD EPYC), summing to 4.0 min.", "r²SCAN+rVV10 single point with band energies, 3 runs (cell with vacuum): from 16 s (30 atoms, 16 k-points, bands at 8 k-points) to 2.6 min (80 atoms, 8 k-points, bands at 17 k-points) on 16 vCPUs (AMD EPYC), summing to 4.5 min.", "r²SCAN+rVV10 single point with band energies, 2 runs (10 atoms, bands at 1 k-point): 7 s (32 k-points) and 11 s (81 k-points) on 4 vCPUs (AMD EPYC).", "HSE06 single point with band energies (10 atoms, 81 k-points, bands at 5 k-points): 29 s on 16 vCPUs (AMD EPYC).", "HSE06 single point, 3 runs (cell with vacuum): from 17 s (20 atoms, 4 k-points) to 65 s (50 atoms, 2 k-points) on 16 vCPUs (AMD EPYC), summing to 2.1 min.", "Together these used 5.9 vCPU-hours.", "These runs were for 3 cuts of its faces together."]}}